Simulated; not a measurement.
{"formula": "Ti2GeC", "space_group": "P6_3/mmc", "property": "sound speeds, the Debye temperature, and rough estimates of the thermal conductivity", "method": {"name": "Christoffel's equation for sound, starting from the crystal as relaxed in r²SCAN", "program": "dft", "run_in": "r²SCAN", "by_quantity": ["Debye temperature, longitudinal speed of sound, transverse speed of sound: r²SCAN, from the elastic constants"], "in_general": "The elastic constants, from strained cells in the ground state's own method, give the speeds and the Debye temperature. Cahill's model gives the conductivity of a glass, and Slack's formula a rough one for the crystal, with no scattering calculated and the anharmonicity guessed from Poisson's ratio. In our test on 51 measured crystals, with r²SCAN's elastic constants, Slack's was typically off by a factor of 2.6, either way. The ground state's own program gives the stresses. Our own scripts fit the elastic constants to them, and apply the published formulas."}, "structure": {"cell": {"a": 3.084, "c": 12.912}, "sites": [["Ti", "4f", "1/3", "2/3", 0.5893], ["Ge", "2c", "1/3", "2/3", 0.25], ["C", "2a", 0, 0, 0]], "relaxed_in": "r²SCAN", "starting_structure": "a calculated one from the Materials Project"}, "values": {"longitudinal_sound_speed_of_a_polycrystal_in_km/s": 7.52, "shear_sound_speed_of_a_polycrystal_in_km/s": 4.5, "Debye_mean_of_the_sound_speeds_in_km/s": 4.98, "highest_sound_speed_in_any_direction_in_km/s": 7.67, "lowest_sound_speed_in_any_direction_in_km/s": 4.29, "acoustic_impedance_of_a_polycrystal_in_MRayl": 42.4, "Debye_temperature_from_the_elastic_constants_in_K": 626, "least_lattice_thermal_conductivity_at_300_K_by_Cahill's_model_in_W/(m_K)": 1.29, "lattice_thermal_conductivity_at_300_K_by_Slack's_formula_in_W/(m_K)": null}, "notes_on_the_results": {"notes": ["Sound, from the elastic constants by the DFT code's r²SCAN: in a polycrystal 7.52 km/s lengthwise and 4.50 in shear, from a bulk modulus of 166 GPa, a shear modulus of 114 GPa and a density of 5.63 g/cm³. Its acoustic impedance is 42.4 MRayl.", "The three waves' speeds in km/s are 7.36, 4.70 and 4.45 along a; 7.47, 4.70 and 4.70 along c. Over all directions they range from 4.29 to 7.67.", "Debye temperature: 626 K, from a mean speed of 4.98 km/s, which is over the single crystal's directions and weights the slowest waves most.", "Cahill's model gives 1.29 W/(m K) at 300 K for the conductivity that its lattice would have as a glass, which is roughly the least that it could have.", "In r²SCAN it is a metal, whose electrons carry and scatter heat, so Slack's estimate is left out."]}, "run_times": {"this_calculation": ["r²SCAN relaxation in a fixed cell for the elastic constants, 4 runs (8 atoms, 2,904 k-points): from 14 s (3 steps) to 69 s (5 steps) on 16 vCPUs (AMD EPYC), summing to 2.7 min."]}}